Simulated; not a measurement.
{"formula": "CoGeF6", "space_group": "R-3", "property": "lattice thermal conductivity", "of": {"temperature_K": 600}, "method": {"name": "the phonons' Boltzmann equation with three-phonon, four-phonon and isotope scattering but none by spins, and wave-like tunnelling between branches, on forces from r²SCAN+U", "program": "The DFT code, phono3py 4.13 and FourPhonon 1.3, with our own scripts for the force constants", "known_error": "In our test of r²SCAN near 300 K on 7 crystals with such strongly damped phonons, it was typically a factor of 1.4 from the measured value, and mostly too low. None of those was a metal or a magnet, or held hydrogen."}, "notes": ["The crystal is taken as perfectly ordered, and any mixing of its elements on one kind of site, as in a solid solution, would usually lower the conductivity, and greatly if their masses differ widely.", "The conductivity is a mean over directions, for the perfect lattice as it is at 0 K, whether or not that survives to this temperature.", "The force constants were fitted to the forces in 84 randomly displaced supercells, with Born charges found by perturbation theory with PBEsol+U, on the crystal as relaxed in that, with a U of 3.32 eV on Co.", "The forces are those of the antiferromagnetic state that was calculated, at 0 K. Heat that the spins carry is left out, and so is their scattering of phonons. That scattering would lower the lattice's part, above all where the spins are disordered. In our test at 300 K, MnF₂, MnO and MnTe, and NiO and Fe₂O₃ with a U, came out at 0.7 to 1.4 times their measured conductivities, but Cr₂O₃ at 3.4 times.", "The strongest bonds set the cubic forces' share, which says little of a loosely held atom.", "The carriers' medians are weighted by the heat that each mode carries, and that of the free path needn't be the product of the other two. These medians follow whichever modes still carry the heat, so more scattering can raise them.", "Branches are counted from the lowest at each wavevector.", "The phonons' mesh has 1,089 wavevectors, and a listed mode's share of the heat is that of all its equivalent wavevectors together. The modes nearest Γ also stand for the longer waves that the mesh misses, so their shares, and those of the lowest frequencies, depend on the mesh. The four-phonon rates are sampled at random, so the lifetime and share of a mode that is scattered mostly that way can be far off.", "Tunnelling between branches is in the conductivity, and is left out of the shares of the heat and of the medians.", "The heat capacity and the diffusivity too are the vibrations' alone.", "Wavevectors q are in the reciprocal axes of the conventional cell.", "The remaining notes are on the crystal's structure and ground state.", "In our tests on five chlorides and bromides, the gap in r²SCAN with a U was up to 1.5 eV too narrow. We have tested no fluoride, whose gap may be several eV too narrow.", "r²SCAN+U can choose the wrong magnetic order, or give one to a crystal that really has none."], "caution": "Some of these results are doubtful; see the notes after them.", "values": {"conductivity_W_per_m_K": 3.1, "conductivity_by_axis_W_per_m_K": {"a": 2.8, "b": 2.8, "c": 3.7}, "isotopically_pure_conductivity_W_per_m_K": 3.1, "conductivity_in_100_nm_grains_W_per_m_K": 2.7, "conductivity_by_axis_within_one_100_nm_grain_W_per_m_K": {"a": 2.5, "b": 2.5, "c": 3.2}, "frequency_below_which_heat_is_carried_in_100_nm_grains_cm-1": {"50%": 69, "90%": 216}, "percent_of_heat_by_the_lowest_three_branches_in_100_nm_grains": 82, "lattice_thermal_diffusivity_mm2_per_s": 0.95, "isochoric_heat_capacity_MJ_per_m3_K": 3.28, "heat_carriers": {"median_free_path_nm": 9.5, "median_speed_km_per_s": 3.1, "median_lifetime_ps": 2.9, "percent_of_heat_capacity_that_carries_half_the_heat": 1.5}, "frequency_below_which_heat_is_carried_cm-1": {"50%": 64, "90%": 192}, "percent_of_heat_by_frequency_cm-1": {"0 to 50": 37, "50 to 100": 44, "100 to 150": 6, "150 to 200": 4, "200 to 250": 2, "250 to 300": 1, "300 to 350": 2, "350 to 400": 2, "over 400": 3}, "percent_of_heat_by_branch": {"1": 37, "2": 33, "3": 15, "4": 1, "5": 1, "6": 2, "7 to 24": 11}, "modes_that_carry_the_most_heat": [{"branch": 1, "at": "q = (1/11, 0, 0)", "equivalent_wavevectors": 6, "frequency_cm-1": 18, "speed_km_per_s": 3.9, "lifetime_ps": 22, "percent_of_heat": 5.0}, {"branch": 2, "at": "q = (1/11, 0, 0)", "equivalent_wavevectors": 6, "frequency_cm-1": 22, "speed_km_per_s": 4.7, "lifetime_ps": 14, "percent_of_heat": 4.4}, {"branch": 3, "at": "q = (1/11, 0, 0)", "equivalent_wavevectors": 6, "frequency_cm-1": 31, "speed_km_per_s": 5.3, "lifetime_ps": 6.5, "percent_of_heat": 2.7}, {"branch": 2, "at": "q = (0, 1/11, 1/3)", "equivalent_wavevectors": 6, "frequency_cm-1": 30, "speed_km_per_s": 3.9, "lifetime_ps": 11, "percent_of_heat": 2.5}, {"branch": 1, "at": "q = (0, 1/11, 1/3)", "equivalent_wavevectors": 6, "frequency_cm-1": 25, "speed_km_per_s": 2.8, "lifetime_ps": 16, "percent_of_heat": 1.9}, {"branch": 2, "at": "q = (1/11, 1/11, 1/3)", "equivalent_wavevectors": 6, "frequency_cm-1": 37, "speed_km_per_s": 3.7, "lifetime_ps": 9.3, "percent_of_heat": 1.5}, {"branch": 3, "at": "q = (0, 0, 1/3)", "equivalent_wavevectors": 2, "frequency_cm-1": 40, "speed_km_per_s": 4.7, "lifetime_ps": 9.5, "percent_of_heat": 1.4}, {"branch": 1, "at": "q = (1/11, 0, 1/3)", "equivalent_wavevectors": 6, "frequency_cm-1": 23, "speed_km_per_s": 2.1, "lifetime_ps": 19, "percent_of_heat": 1.3}], "heat_capacity_weighted_anharmonic_linewidth_percent_of_frequency": 5.8, "cubic_forces_at_classical_thermal_displacements_percent_of_harmonic": 24, "four_phonon_percent_of_heat_carrying_phonons_scattering": 22, "tunnelling_percent_of_conductivity": 16}, "structure": {"cell": {"a": 4.989, "c": 13.224}, "sites": [["Co", "3a", 0, 0, 0], ["Ge", "3b", 0, 0, 0.5], ["F", "18f", 0.0256, 0.386, 0.2452]], "relaxed_in": "r²SCAN+U (U = 2.3 eV on Co)", "starting_structure": "a calculated one, made by putting other elements into a structure from the Materials Project or the Crystallography Open Database and relaxing it with the learned potential PET-OMat"}, "ground_state": {"method": "r²SCAN+U", "program": "dft", "energy_above_hull_meV_per_atom": 0, "magnetic_order": "antiferromagnetic"}, "notes_on_the_results": {"notes": ["The conductivity would be 26% higher without four-phonon scattering, and unchanged in the relaxation-time approximation.", "Our own correction for the longest sound waves, which phono3py's mesh samples poorly, gives 9% of the conductivity.", "The grains' walls are taken to scatter every phonon. The conductivity in grains includes 0.50 W/(m K) of tunnelling, which was calculated again with the walls' scattering added to the modes' widths. The values by axis within one grain include tunnelling.", "Tunnelling isn't calculated again for the mean values without four-phonon scattering and with one isotope of each element, but is held at 0.50 W/(m K).", "By the fitted force constants, the lowest optical mode at Γ is 134 cm⁻¹, with 100% of its kinetic energy on F; and the lowest mode of the waves that double the cell, at q = (0, 1/2, 1), is 69 cm⁻¹, with 37% of its kinetic energy on F, 32% on Ge and 31% on Co. A mode can be low because its atoms are heavy, so these shares needn't show which atom is held most loosely.", "At 600 K its phonons are strongly damped. Heat then also shifts their frequencies, which is left out, and can change the value by a third or more.", "A separate calculation of its harmonic spectrum, by frozen waves, found no imaginary mode at its own wavevectors."]}, "run_times": {"this_property": ["Drawing of randomly displaced supercells: 3 s on 4 vCPUs (AMD EPYC).", "r²SCAN+U single point, 88 runs (spin-polarised): from 14 s (48 atoms, 6 k-points) to 4.0 min (80 atoms, 6 k-points) on 16 vCPUs (AMD EPYC), summing to 82 min.", "PBEsol+U single point, 4 runs (16 atoms, spin-polarised): from 5 s (49 k-points) to 8 s (32 k-points, light settings) on 4 vCPUs (AMD EPYC), summing to 28 s.", "PBEsol+U single point (16 atoms, 242 k-points, spin-polarised): 9 s on 16 vCPUs (AMD EPYC).", "PBEsol+U search for the lowest filling of the orbitals, 2 runs (16 atoms, 16 k-points, spin-polarised, light settings): 4 to 24 s each on 4 vCPUs (AMD EPYC).", "PBEsol+U relaxation (16 atoms, 49 k-points, spin-polarised, 7 steps): 14 s on 4 vCPUs (AMD EPYC).", "PBEsol+U single point with band energies, 2 runs (16 atoms, 242 k-points, spin-polarised): 9 s (bands at 10 k-points) and 10 s (bands at 47 k-points) on 16 vCPUs (AMD EPYC).", "PBEsol+U DFPT permittivity and Born charges with their ground state (16 atoms, 49 k-points, spin-polarised): 76 s on 16 vCPUs (AMD EPYC).", "phono3py and FourPhonon, phonon Boltzmann transport with three-phonon scattering and randomly sampled four-phonon processes, after a fit of force constants to given forces (8 atoms, 1,089 three-phonon q-points): 3.4 min on 16 vCPUs (AMD EPYC).", "Together these used 23 vCPU-hours."]}}